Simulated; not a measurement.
{"material": "amorphous SiO₂/largely crystalline HfO₂ with an oxide layer of B", "family": "dipole layers between amorphous silica and largely crystalline hafnia", "design": {"dopant": "B", "codopant": null, "share": 50}, "added_cations_1e14_per_cm2": {"B": 7.26}, "method": "Learned potentials made this structure. NEP89 quenched the two films, and PET-MAD relaxed them, and then, with every mass set to 25 u, melted the middle of the stack at 5000 K, held it at 3200 K for 4.5 ps, cooled it to 1400 K in 9 ps and then to 100 K, and relaxed it. r²SCAN at 500 eV (PAW, Γ point, dipole correction) then relaxed it for up to 12 steps, towards 0.12 eV/Å. Atoms tagged 0 stayed where the potentials put them, and those tagged 2 moved as one body. A threshold shift is the vacuum step of a blank, which is the same stack with a layer of HfO₂, less this stack's.", "check_against_measurements": "This method missed its check: for six elements, differences between mean shifts were 0.32 V off, where 0.25 was allowed and predicting no change gives 0.44. That supports a large change's direction, and not its size. The other quantities are unchecked. No measured shift was compared for B.", "limits": "There is no silicon channel, gate metal or fixed charge, and the layer was put at the interface by hand. The potentials have no explicit long-range electrostatics. PET-MAD's energies favour large dipoles more than r²SCAN's do, so it probably exaggerates differences between layers. The slab's free faces can set its gap.", "note": "This is one small glass. Its step scatters by about 0.8 V from glass to glass, so only the mean of many is a prediction. A state's shares are as the DFT code divides it among the atoms, and another division would give other shares.", "caution": "Some of these results are doubtful; see the notes after them.", "zero_of_the_shifts": "The blank only adds HfO₂ to HfO₂, which should shift nothing, yet its vacuum step lies 0.26 ± 0.05 V from that of the stack with no layer, for an unknown cause. So the zero of these shifts is unsure by about that much, and those from the blank were mostly more negative than the measured ones. This layer's mean shift is negative from the blank and positive from the stack with no layer, so the calculation doesn't show which way it moves a threshold.", "threshold_shift_of_all_cells_V": {"mean": -0.07, "standard_error": 0.08, "cells": 127, "mean_from_the_stack_with_no_layer": 0.189}, "r2SCAN": {"vacuum_step_hafnia_less_silica_eV": -1.614, "slab_gap_eV": 3.718, "highest_filled_state_shares": {"O": 0.96, "Si": 0.04, "Hf": 0.0, "B": 0.0}, "lowest_empty_state_shares": {"O": 0.46, "Si": 0.0, "Hf": 0.52, "B": 0.02}, "threshold_shift_V": 0.263, "largest_force_left_eV_per_angstrom": 0.099, "dopants": {"B": {"effective_coordination_number": 2.97, "oxygen_bond_angstrom": 1.372, "share_of_its_oxygens_on_Si": 0.29, "share_of_its_oxygens_on_Hf": 0.67}}, "Si_O_Si_bridges": 45, "oxygens_on_one_Si": 7, "O_O_bonds": 0}, "structure_from_the_learned_potentials": {"cell_angstrom": [10.5, 10.5, 28.0], "elements": "O O O O Si O O Si O Si O Si O O O O O Si Si O O Si Si Si O Si O O O Si O O O Si Si O O O Si O Si O O Si O Si O O Si O O O O O Si O O O O O O Si O Si Si O O O Si O O Si O O Hf O O O O O Hf O Hf Hf O O O Hf Hf O Hf Hf O O Hf Hf O O O O O O O O O Hf O O Hf Hf O O O O O O O Hf O O O Hf Hf Hf O Hf Hf O O O Hf O O O Hf O O O Hf O Hf O Hf O B O O O B O B B B O O B O O B O O B O O", "tags": "11101010110011101010101001111111010100000111000000000001100111001111000111221212221211212222211111112212122121221211212111211122221221122111212211111111111111111111", "positions_angstrom": [[3.206, 5.355, 11.269], [7.738, 8.205, 9.558], [10.076, 2.132, 11.754], [5.884, 2.443, 5.328], [0.328, 0.858, 11.1], [0.564, 1.267, 5.243], [7.576, 1.972, 12.09], [8.22, 1.629, 8.128], [8.976, 5.996, 9.086], [4.792, 5.163, 10.635], [4.979, 0.571, 7.094], [3.121, 4.092, 7.511], [5.199, 8.345, 10.564], [0.575, 8.923, 9.569], [8.936, 2.792, 16.698], [8.508, 2.124, 5.089], [9.863, 10.021, 11.344], [9.2, 8.319, 5.706], [1.772, 8.196, 8.773], [8.0, 7.351, 5.099], [5.459, 0.95, 9.689], [5.835, 0.018, 8.347], [6.761, 8.416, 10.845], [1.862, 1.843, 8.606], [3.276, 1.653, 5.459], [4.64, 7.828, 8.959], [8.447, 2.157, 9.644], [3.079, 4.722, 8.986], [0.611, 4.758, 10.463], [2.053, 5.36, 10.055], [8.72, 4.385, 11.181], [1.615, 6.71, 9.378], [7.012, 6.582, 7.376], [9.658, 5.589, 10.495], [3.934, 6.487, 5.998], [3.221, 8.664, 9.235], [9.583, 1.3, 7.325], [5.411, 6.386, 5.304], [4.66, 1.943, 6.278], [0.157, 7.94, 5.056], [6.974, 6.236, 5.775], [1.702, 0.476, 11.885], [3.107, 2.016, 9.648], [8.695, 2.733, 11.145], [1.915, 0.639, 7.514], [9.534, 1.0, 5.722], [1.792, 3.168, 7.643], [2.84, 7.321, 5.139], [8.152, 7.243, 8.337], [7.395, 0.229, 7.94], [2.162, 9.77, 5.253], [4.149, 7.168, 7.44], [7.429, 4.682, 5.457], [3.195, 5.057, 6.223], [1.643, 8.293, 5.636], [4.26, 1.902, 12.066], [5.128, 6.223, 9.506], [9.048, 9.944, 5.454], [7.467, 2.858, 7.37], [9.952, 7.057, 11.257], [5.143, 3.6, 10.364], [7.208, 0.472, 12.605], [4.41, 3.12, 7.367], [1.981, 0.748, 5.868], [4.518, 2.069, 10.433], [0.669, 1.387, 9.604], [5.638, 8.947, 8.266], [10.243, 4.51, 14.379], [7.337, 3.072, 5.762], [9.196, 7.953, 7.308], [1.437, 8.235, 7.233], [0.107, 8.563, 11.078], [5.764, 0.726, 13.432], [0.623, 5.551, 18.137], [2.171, 0.493, 22.516], [0.419, 6.892, 22.94], [6.798, 8.419, 16.375], [2.174, 9.74, 20.932], [3.239, 0.277, 17.426], [5.672, 9.747, 20.928], [9.17, 0.494, 22.514], [5.672, 7.22, 21.129], [7.142, 1.846, 17.695], [5.671, 0.497, 22.512], [7.1, 3.158, 19.182], [1.882, 2.89, 17.114], [5.671, 1.97, 21.122], [3.611, 1.954, 16.55], [7.422, 8.334, 21.412], [7.422, 4.452, 22.885], [5.671, 5.746, 22.517], [0.423, 3.08, 21.414], [3.922, 4.451, 22.889], [3.775, 3.344, 19.294], [5.782, 8.862, 18.237], [5.49, 4.327, 18.775], [4.557, 5.369, 15.239], [3.516, 5.747, 18.233], [1.983, 4.651, 13.717], [0.51, 8.466, 19.344], [0.421, 4.45, 22.885], [9.172, 7.215, 21.119], [0.666, 0.228, 18.194], [7.424, 6.894, 22.939], [2.262, 7.726, 17.461], [7.422, 3.084, 21.411], [2.171, 7.212, 21.126], [1.403, 8.601, 12.1], [3.92, 8.332, 21.416], [9.356, 9.438, 18.739], [7.422, 9.702, 22.887], [0.42, 9.699, 22.883], [1.13, 6.318, 15.148], [2.171, 1.963, 21.124], [4.027, 8.684, 19.277], [6.452, 5.513, 17.557], [3.919, 6.892, 22.944], [6.496, 10.086, 15.242], [9.172, 1.966, 21.124], [6.06, 0.148, 17.343], [5.274, 2.824, 17.283], [0.032, 2.018, 17.784], [3.921, 3.083, 21.414], [3.684, 5.601, 13.541], [0.46, 3.073, 19.305], [2.023, 4.38, 18.825], [2.171, 5.743, 22.517], [5.671, 4.498, 20.93], [3.921, 1.643, 22.94], [3.923, 9.701, 22.889], [0.114, 6.822, 16.767], [7.42, 1.644, 22.937], [9.169, 9.743, 20.929], [9.65, 8.508, 17.045], [2.23, 9.444, 18.684], [9.172, 4.492, 20.928], [0.421, 1.641, 22.943], [8.052, 3.907, 14.81], [6.09, 6.492, 15.907], [4.619, 7.502, 17.096], [9.171, 5.746, 22.511], [7.494, 8.563, 19.175], [0.422, 8.329, 21.411], [2.174, 4.492, 20.933], [4.576, 1.467, 13.336], [4.949, 9.046, 14.591], [3.18, 9.801, 13.21], [3.986, 1.765, 14.56], [0.953, 5.177, 14.415], [7.086, 9.892, 11.436], [6.514, 6.39, 12.694], [8.105, 2.796, 15.56], [9.102, 4.834, 15.056], [8.982, 5.863, 15.917], [3.534, 7.492, 13.527], [2.087, 9.761, 12.381], [8.738, 0.846, 18.356], [6.734, 6.398, 14.001], [3.43, 6.98, 17.606], [7.181, 7.199, 11.848], [7.92, 10.23, 13.875], [3.89, 8.773, 13.778], [5.456, 5.523, 12.179], [7.221, 1.74, 15.59]]}, "structure_after_r2SCAN": {"cell_angstrom": [10.5, 10.5, 28.0], "elements": "O O O O Si O O Si O Si O Si O O O O O Si Si O O Si Si Si O Si O O O Si O O O Si Si O O O Si O Si O O Si O Si O O Si O O O O O Si O O O O O O Si O Si Si O O O Si O O Si O O Hf O O O O O Hf O Hf Hf O O O Hf Hf O Hf Hf O O Hf Hf O O O O O O O O O Hf O O Hf Hf O O O O O O O Hf O O O Hf Hf Hf O Hf Hf O O O Hf O O O Hf O O O Hf O Hf O Hf O B O O O B O B B B O O B O O B O O B O O", "tags": "11101010110011101010101001111111010100000111000000000001100111001111000111221212221211212222211111112212122121221211212111211122221221122111212211111111111111111111", "positions_angstrom": [[3.203, 5.384, 11.217], [7.738, 8.226, 9.521], [10.037, 2.163, 11.76], [5.884, 2.443, 5.328], [0.292, 0.897, 11.099], [0.564, 1.267, 5.243], [7.525, 1.993, 12.027], [8.22, 1.629, 8.128], [8.971, 6.002, 9.087], [4.773, 5.158, 10.57], [4.979, 0.571, 7.094], [3.121, 4.092, 7.511], [5.187, 8.336, 10.564], [0.574, 8.924, 9.574], [8.896, 2.803, 16.356], [8.508, 2.124, 5.089], [9.826, 10.059, 11.309], [9.2, 8.319, 5.706], [1.749, 8.178, 8.771], [8.0, 7.351, 5.099], [5.466, 0.952, 9.688], [5.835, 0.018, 8.347], [6.754, 8.412, 10.795], [1.862, 1.843, 8.606], [3.276, 1.653, 5.459], [4.628, 7.824, 8.954], [8.46, 2.175, 9.631], [3.08, 4.722, 8.986], [0.593, 4.776, 10.492], [2.026, 5.363, 10.032], [8.687, 4.413, 11.171], [1.554, 6.671, 9.301], [7.012, 6.582, 7.376], [9.641, 5.611, 10.503], [3.934, 6.487, 5.998], [3.196, 8.613, 9.267], [9.583, 1.3, 7.325], [5.411, 6.386, 5.304], [4.66, 1.943, 6.278], [0.157, 7.94, 5.056], [6.974, 6.236, 5.775], [1.642, 0.52, 11.924], [3.111, 2.003, 9.622], [8.669, 2.766, 11.128], [1.915, 0.639, 7.514], [9.534, 1.0, 5.722], [1.792, 3.168, 7.643], [2.84, 7.321, 5.139], [8.152, 7.243, 8.337], [7.395, 0.229, 7.94], [2.162, 9.77, 5.253], [4.149, 7.168, 7.44], [7.429, 4.682, 5.457], [3.195, 5.057, 6.223], [1.643, 8.293, 5.636], [4.203, 1.934, 12.018], [5.146, 6.229, 9.47], [9.048, 9.944, 5.454], [7.467, 2.858, 7.37], [9.928, 7.082, 11.256], [5.137, 3.6, 10.321], [7.199, 0.474, 12.492], [4.41, 3.12, 7.367], [1.981, 0.748, 5.868], [4.516, 2.075, 10.397], [0.666, 1.426, 9.614], [5.616, 8.954, 8.272], [10.233, 4.517, 14.032], [7.337, 3.072, 5.762], [9.196, 7.953, 7.308], [1.437, 8.235, 7.233], [0.066, 8.594, 11.074], [5.704, 0.628, 13.241], [0.55, 5.458, 17.76], [2.002, 0.384, 22.174], [0.25, 6.782, 22.598], [6.732, 8.51, 16.264], [2.006, 9.63, 20.59], [3.224, 0.182, 17.304], [5.503, 9.638, 20.586], [9.001, 0.385, 22.172], [5.503, 7.111, 20.787], [7.096, 1.92, 17.369], [5.502, 0.388, 22.17], [6.974, 3.133, 18.901], [1.803, 2.781, 16.815], [5.502, 1.861, 20.78], [3.592, 1.878, 16.447], [7.253, 8.224, 21.07], [7.253, 4.342, 22.543], [5.502, 5.637, 22.175], [0.254, 2.97, 21.072], [3.754, 4.341, 22.547], [3.648, 3.202, 18.915], [5.589, 8.988, 18.054], [5.356, 4.332, 18.461], [4.535, 5.446, 15.163], [3.446, 5.686, 17.979], [2.038, 4.533, 13.594], [0.326, 8.358, 18.996], [0.252, 4.34, 22.543], [9.003, 7.106, 20.777], [0.549, 0.138, 17.846], [7.256, 6.784, 22.597], [2.19, 7.648, 17.16], [7.253, 2.974, 21.069], [2.002, 7.103, 20.784], [1.334, 8.644, 12.119], [3.751, 8.222, 21.074], [9.195, 9.374, 18.37], [7.253, 9.592, 22.545], [0.251, 9.59, 22.541], [1.117, 6.312, 14.827], [2.002, 1.853, 20.782], [3.831, 8.562, 19.014], [6.451, 5.505, 17.359], [3.75, 6.783, 22.602], [6.423, 10.111, 15.072], [9.004, 1.856, 20.782], [5.927, 0.268, 17.089], [5.243, 2.904, 16.959], [-0.051, 1.938, 17.421], [3.752, 2.974, 21.072], [3.689, 5.585, 13.455], [0.323, 2.981, 18.959], [1.906, 4.28, 18.479], [2.002, 5.634, 22.175], [5.502, 4.389, 20.588], [3.752, 1.533, 22.598], [3.754, 9.592, 22.547], [0.098, 6.81, 16.444], [7.251, 1.535, 22.596], [9.0, 9.634, 20.587], [9.549, 8.465, 16.69], [2.061, 9.353, 18.409], [9.003, 4.383, 20.586], [0.252, 1.531, 22.601], [8.038, 3.925, 14.457], [6.099, 6.57, 15.774], [4.574, 7.51, 16.94], [9.002, 5.636, 22.169], [7.323, 8.554, 18.884], [0.253, 8.22, 21.069], [2.005, 4.382, 20.591], [4.544, 1.409, 13.233], [4.957, 8.93, 14.435], [3.172, 9.8, 13.15], [4.003, 1.659, 14.485], [0.96, 5.132, 14.149], [7.114, 9.892, 11.332], [6.51, 6.367, 12.6], [8.046, 2.831, 15.225], [9.092, 4.837, 14.716], [8.98, 5.842, 15.606], [3.493, 7.467, 13.333], [2.036, 9.792, 12.378], [8.633, 0.802, 17.977], [6.747, 6.381, 13.9], [3.375, 6.94, 17.373], [7.185, 7.177, 11.763], [7.908, 10.255, 13.773], [3.877, 8.725, 13.633], [5.458, 5.501, 12.109], [7.125, 1.812, 15.267]]}, "notes_on_the_results": {"known_limit": "The melt's height was fixed by an assumed volume for each oxide, mostly near its crystal's, so the added thickness largely repeats that input, and says little about which volumes suit a glass. Also, the blank's own HfO₂ opens about two Si–O–Si bridges a cell, and leaves about four more oxygens on one Si, so a gain in bridges against the blank needn't mean that a layer makes any. "}, "run_times": ["melt and quench of 2 cells with the learned potential PET-MAD, 64 runs (164 atoms): 2,351 to 4,803 s each on 4 vCPUs (AMD EPYC, Intel Xeon).", "r²SCAN relaxation, 128 runs (164 atoms): 96 to 655 s each on 16 vCPUs (AMD EPYC, Intel Xeon).", "HSE06 single point, 4 runs (164 atoms): 414 to 902 s each on 16 vCPUs (AMD EPYC, Intel Xeon)."]}